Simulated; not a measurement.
{"formula": "Zr6CI12", "space_group": "R-3", "property": "band gap under pressure", "method": {"name": "r²SCAN+rVV10, from cells of slightly less and more volume with the shape and atoms relaxed, at 0 K", "program": "dft", "known_error": "In our tests of r²SCAN on nine mostly stiff crystals without moments, the gap's dE/d ln V was on average 1.0 eV from the measured one and its dE/dP 7 meV per GPa, though a soft crystal's error per GPa can be many times that."}, "notes": ["The slopes leave out spin–orbit coupling, which can change them."], "caution": "Some of these results are doubtful; see the notes after them.", "structure": {"cell": {"a": 14.582, "c": 10.056}, "sites": [["Zr", "18f", 0.0405, 0.1423, 0.8707], ["C", "3a", 0, 0, 0], ["I", "18f", 0.0224, 0.5861, 0.6664], ["I", "18f", 0.0512, 0.1772, 0.3242]], "relaxed_in": "r²SCAN+rVV10", "starting_structure": "a calculated one from the Materials Project"}, "values": {"gap_slope_with_pressure_meV_per_GPa": -8.3, "gap_slope_with_log_volume_eV": 0.17, "least_direct_gap_slope_with_log_volume_eV": 0.21, "hydrostatic_bulk_modulus_GPa": 20.5}, "ground_state": {"method": "r²SCAN+rVV10", "program": "dft", "energy_above_hull_meV_per_atom": 0, "band_gap_eV": 0.33, "band_gap_with_spin_orbit_eV": 0.33, "magnetic_order": "none"}, "notes_on_the_results": {"notes": ["With 1% less and more volume (steps of 0.01 in ln V), and the shape and atoms relaxed, the pressure changes by +0.22 and −0.19 GPa, which is a bulk modulus of 20.5 GPa. Each 1% of volume changes a by 0.28% and c by 0.44%.", "The r²SCAN+rVV10 gap changes by −1 meV when squeezed and by +2 meV when stretched, so dE/d ln V is 0.17 eV and dE/dP is −8.3 meV per GPa.", "The least direct gap changes by −2 meV when squeezed and by +2 meV when stretched, so its dE/d ln V is 0.21 eV and its dE/dP is −10.3 meV per GPa.", "A slope of under 1 eV in the volume is within the method's error, so even its sign is unsure.", "The remaining notes are on the crystal's structure and ground state.", "The ground state's band edges weren't searched for again with spin–orbit coupling, so its gap with that may be too wide.", "In r²SCAN+rVV10, a gap as narrow as this crystal's is often half the real one, or less."]}, "run_times": {"this_property": ["r²SCAN+rVV10 relaxation in a fixed cell, 5 runs (19 atoms, 4×4×4 k-mesh): from 12 s (1 step) to 32 s (5 steps) on 16 vCPUs (AMD EPYC), summing to 1.9 min.", "r²SCAN+rVV10 single point with band energies, 3 runs (19 atoms, 54 k-points, bands at 18 k-points): 13 to 14 s each on 16 vCPUs (AMD EPYC), summing to 41 s.", "Together these used 42 vCPU-minutes."]}}